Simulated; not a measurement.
{"formula": "Cs2MgPu2Se6", "space_group": "C2/m", "property": "band gap", "method": {"name": "HSE06, without phonons or spin–orbit coupling", "program": "dft", "known_error": "We have no test on such magnets, and in our tests on four magnetic dioxides of actinides HSE06 missed the measured gap by 0.3 eV on average."}, "notes": ["The least direct gap is taken within one spin.", "Spin–orbit coupling, which is left out, splits a partly filled f shell, and may change this gap markedly.", "Coordinates of k are in the reciprocal axes of the conventional cell.", "The remaining notes are on the crystal's structure and ground state.", "A partly filled 5f shell has several states in r²SCAN, and a calculation can end in one that is up to 0.1 eV per atom above the lowest, with another gap and another ranking of the magnetic orders.", "r²SCAN puts the filled 5f levels of plutonium too high and the empty ones too low, so the real gap may be much wider than r²SCAN's.", "r²SCAN+rVV10 can choose the wrong magnetic order, or give one to a crystal that really has none."], "caution": "The crystal's structure or ground state is in some doubt; see the notes after the results.", "values": {"band_gap_eV": 1.31, "gap_type": "indirect, but nearly direct", "valence_top_at": "Γ", "conduction_bottom_at": "zone-boundary point k = (0, 0, 0.5)", "least_direct_gap_eV": 1.33, "least_direct_gap_at": "zone-boundary point k = (0, 0, 0.5)", "band_gap_with_spin_orbit_eV": null}, "structure": {"cell": {"a": 7.196, "b": 12.161, "c": 8.746, "beta": 104.98}, "sites": [["Cs", "4g", 0, 0.1673, 0], ["Mg", "2c", 0, 0, 0.5], ["Pu", "4h", 0, 0.3334, 0.5], ["Se", "4i", 0.27, 0, 0.3188], ["Se", "8j", 0.2261, 0.1655, 0.6797]], "relaxed_in": "r²SCAN+rVV10", "starting_structure": "a calculated one from the Alexandria database"}, "ground_state": {"method": "r²SCAN+rVV10", "program": "dft", "energy_above_hull_meV_per_atom": 58, "band_gap_eV": 0.49, "band_gap_with_spin_orbit_eV": 0.34, "magnetic_order": "ferromagnetic", "kind_of_order_is_decided_in_this_method": false}, "notes_on_the_results": {"notes": ["Both edges belong to the majority spin.", "HSE06 with spin–orbit coupling isn't set up here for magnets. The change that the coupling makes in r²SCAN+rVV10 would leave a gap of 1.16 eV, but what it does to this partly filled shell there needn't hold in HSE06.", "The remaining notes are on the crystal's structure and ground state.", "The ground state's moments on plutonium are the spins alone, without the orbital moments that spin–orbit coupling brings. The real moments on plutonium, and their order, may be quite different, or they may vanish.", "The magnetic order is undecided, since the lowest states are too close to rank with confidence."]}, "run_times": {"this_property": ["HSE06 single point with band energies (11 atoms, 3×3×3 k-mesh, bands at 6 k-points, spin-polarised): 14 min on 16 vCPUs (Intel Xeon).", "PBEsol+U single point, 2 runs (11 atoms, 8 k-points, spin-polarised): 14 s to 2.4 min each on 4 vCPUs (Intel Xeon).", "PBEsol+U search for the lowest filling of the orbitals (11 atoms, 8 k-points, spin-polarised, light settings): 5.7 min on 4 vCPUs (Intel Xeon).", "HSE06 single point with band energies, with its SCF unconverged, 2 runs (11 atoms, 3×3×3 k-mesh, bands at 6 k-points, spin-polarised): 2.0 to 2.8 min each on 16 vCPUs.", "Together these used 5.5 vCPU-hours."]}}